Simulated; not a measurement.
{"formula": "NiPt3", "space_group": "I4/mmm", "property": "Raman spectrum", "method": {"name": "harmonic modes at Γ, from force constants by displacements in r²SCAN", "program": "The DFT code, with our own scripts for the modes and their symmetries", "known_error": "In our tests on 8 metals, half of 23 measured Raman lines were met within 2.1%, but three were 13 to 15% off."}, "notes": ["The lines' areas aren't calculated.", "Scattering by magnons is left out.", "The k-points can move a metal's low modes far: in our tests a denser mesh raised one by half in one metal, and made a large imaginary one real in another.", "Wavevectors q are in the reciprocal axes of the conventional cell.", "The values leave out spin–orbit coupling.", "The remaining notes are on the crystal's structure and ground state.", "r²SCAN can give a metal moments that are too large, or that the real one lacks, and can choose the wrong order."], "caution": "Some of these results are doubtful; see the notes after them.", "structure": {"cell": {"a": 3.852, "c": 7.719}, "sites": [["Ni", "2a", 0, 0, 0], ["Pt", "2b", 0, 0, 0.5], ["Pt", "4d", 0, 0.5, 0.25]], "relaxed_in": "r²SCAN", "starting_structure": "a calculated one from the Alexandria database"}, "values": {"lines_allowed_by_symmetry": 2, "strongest_line_cm-1": null, "strongest_line_percent_of_area": null, "strongest_line_efficiency_1e-9_per_cm_per_sr": null, "total_efficiency_1e-9_per_cm_per_sr": null, "lines": [{"frequency_cm-1": 41, "symmetry": "B1g", "kinetic_energy_and_motion": "Pt 100%"}, {"frequency_cm-1": 110, "symmetry": "Eg", "kinetic_energy_and_motion": "Pt 100%"}], "optical_modes_by_where_symmetry_allows_them": {"Raman": "B1g + Eg", "infrared": "2A2u + 2Eu"}}, "ground_state": {"method": "r²SCAN", "program": "dft", "energy_above_hull_meV_per_atom": 40, "magnetic_order": "ferromagnetic"}, "notes_on_the_results": {"notes": ["In frozen waves, with the same functional and other k-points, the mode nearest to the one at 110 cm⁻¹ lies at 100, so that frequency is doubtful.", "In r²SCAN the crystal has no gap, so any laser would be in resonance.", "The forces are far from proportional to the displacements, so these frequencies are rough.", "Its harmonic spectrum, by frozen waves, has a mode of 263i cm⁻¹ at q = (1/4, 1/4, 1). Harmonic force constants are symmetric, but those from this crystal's frozen waves depart from that by up to 6.8 eV/Å², where under 0.01 is usual. So the waves' forces are unsound, perhaps because the electrons didn't keep one state as the atoms moved, and they don't show whether the crystal would distort. The same may have spoilt the numbers here. r²SCAN can invent an imaginary mode in a magnetic metal: in our test it gave a stable ferromagnet (hcp Co) a large one, in two programs. But 19% of the modes in its spectrum are imaginary, against 1% in that test.", "The remaining notes are on the crystal's structure and ground state.", "Another structure of this formula, one built by analogy with a form of CoPt₃, in space group R-3m, lies 36 meV per atom below the crystal."]}, "run_times": {"this_property": ["r²SCAN finite-difference Γ-point phonons with their ground state (4 atoms, 3,456 k-points, spin-polarised): 42 min on 16 vCPUs (Intel Xeon)."]}}